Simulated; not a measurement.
{"formula": "Li2CaHfF8", "space_group": "I-4", "property": "infrared spectrum", "method": {"name": "r²SCAN, from the harmonic vibrations at Γ and the Born charges", "program": "our DFT code", "known_error": "In our tests of r²SCAN on 200 measured infrared and Raman lines of 41 crystals, half of the frequencies were within 1.6% and nine in ten within 7%, soft ones worst, but no intensity was compared with a measurement."}, "notes": ["By symmetry, the optical modes are 6A, seen in Raman spectra alone; and 9B + 9E, seen in both Raman and infrared spectra.", "Only a few kinds of bond are examined in naming a mode's motion, so it may also stretch others.", "The lines are at their harmonic, transverse frequencies. Stability away from Γ wasn't calculated. Intensities are areas, averaged over directions and for a mole of the formula as it's written. A relative one has the largest as 100, and is null where symmetry forbids the line. Brackets give the direction of the field that is absorbed. Only the main shares of the kinetic energy are given.", "The values leave out spin–orbit coupling.", "The remaining notes are on the crystal's structure and ground state.", "The gap of a halide in r²SCAN is typically 25 to 35% too narrow, by our tests."], "structure": {"cell": {"a": 5.089, "c": 10.495}, "sites": [["Li", "2a", 0, 0, 0], ["Li", "2c", 0, 0.5, 0.25], ["Ca", "2b", 0, 0, 0.5], ["Hf", "2d", 0, 0.5, 0.75], ["F", "8g", 0.1468, 0.2874, 0.9112], ["F", "8g", 0.1843, 0.7856, 0.3203]], "relaxed_in": "r²SCAN", "starting_structure": "a measured one from the Crystallography Open Database"}, "values": {"infrared_active_lines": 18, "strongest_line_cm-1": 448, "its_intensity_km_per_mol": 931, "total_intensity_km_per_mol": 3556, "highest_polar_longitudinal_frequency_cm-1": 602, "lines": [{"frequency_cm-1": 120, "symmetry": "E (⊥ c)", "relative_intensity": 14, "raman_active": true, "kinetic_energy": "F 88%"}, {"frequency_cm-1": 158, "symmetry": "A", "relative_intensity": null, "raman_active": true, "kinetic_energy": "F 100%"}, {"frequency_cm-1": 174, "symmetry": "B (∥ c)", "relative_intensity": 4, "raman_active": true, "kinetic_energy": "F 80%"}, {"frequency_cm-1": 181, "symmetry": "E (⊥ c)", "relative_intensity": 18, "raman_active": true, "kinetic_energy": "F 70%, Hf 21%"}, {"frequency_cm-1": 210, "symmetry": "B (∥ c)", "relative_intensity": 8, "raman_active": true, "kinetic_energy": "F 33%, Li 33%, Ca 23%"}, {"frequency_cm-1": 211, "symmetry": "E (⊥ c)", "relative_intensity": 3, "raman_active": true, "kinetic_energy": "F 40%, Ca 40%"}, {"frequency_cm-1": 225, "symmetry": "A", "relative_intensity": null, "raman_active": true, "kinetic_energy": "F 100%"}, {"frequency_cm-1": 251, "symmetry": "B (∥ c)", "relative_intensity": 40, "raman_active": true, "kinetic_energy": "F 62%, Hf 26%"}, {"frequency_cm-1": 273, "symmetry": "B (∥ c)", "relative_intensity": 2, "raman_active": true, "kinetic_energy": "F 46%, Ca 40%"}, {"frequency_cm-1": 292, "symmetry": "E (⊥ c)", "relative_intensity": 33, "raman_active": true, "kinetic_energy": "F 72%, Ca 19%"}, {"frequency_cm-1": 313, "symmetry": "A", "relative_intensity": null, "raman_active": true, "kinetic_energy": "F 100%"}, {"frequency_cm-1": 344, "symmetry": "E (⊥ c)", "relative_intensity": 49, "raman_active": true, "kinetic_energy": "F 78%"}, {"frequency_cm-1": 349, "symmetry": "B (∥ c)", "relative_intensity": 19, "raman_active": true, "kinetic_energy": "Li 51%, F 42%"}, {"frequency_cm-1": 363, "symmetry": "E (⊥ c)", "relative_intensity": 5, "raman_active": true, "kinetic_energy": "F 91%"}, {"frequency_cm-1": 367, "symmetry": "B (∥ c)", "relative_intensity": 34, "raman_active": true, "kinetic_energy": "F 51%, Li 41%"}, {"frequency_cm-1": 377, "symmetry": "B (∥ c)", "relative_intensity": 8, "raman_active": true, "kinetic_energy": "F 95%"}, {"frequency_cm-1": 378, "symmetry": "A", "relative_intensity": null, "raman_active": true, "kinetic_energy": "F 100%"}, {"frequency_cm-1": 404, "symmetry": "A", "relative_intensity": null, "raman_active": true, "kinetic_energy": "F 100%"}, {"frequency_cm-1": 407, "symmetry": "E (⊥ c)", "relative_intensity": 15, "raman_active": true, "kinetic_energy": "F 59%, Li 32%"}, {"frequency_cm-1": 429, "symmetry": "B (∥ c)", "relative_intensity": 10, "raman_active": true, "kinetic_energy": "F 96%"}, {"frequency_cm-1": 446, "symmetry": "B (∥ c)", "relative_intensity": 3, "raman_active": true, "kinetic_energy": "F 55%, Li 43%", "motion": "stretches Li–F"}, {"frequency_cm-1": 448, "symmetry": "E (⊥ c)", "relative_intensity": 100, "raman_active": true, "kinetic_energy": "Li 84%, F 15%", "motion": "stretches Li–F"}, {"frequency_cm-1": 490, "symmetry": "E (⊥ c)", "relative_intensity": 17, "raman_active": true, "kinetic_energy": "Li 53%, F 47%", "motion": "stretches Li–F"}, {"frequency_cm-1": 532, "symmetry": "A", "relative_intensity": null, "raman_active": true, "kinetic_energy": "F 100%"}]}, "ground_state": {"method": "r²SCAN", "program": "our DFT code", "energy_above_hull_meV_per_atom": 0, "magnetic_order": "none"}, "repeats": [{"of": "the infrared spectrum", "report": ["Where the record gives no value, any figure that this repeat has for it isn't a value either.", "The force constants were calculated again, by displacements in VASP with r²SCAN, on the first calculation's structure, with no atom relaxed again. The highest mode lies at 537 cm⁻¹. The line at 448 cm⁻¹ moves to 469. The strengths rest on Born charges from finite fields in VASP with r²SCAN. The strongest line, at 469 cm⁻¹ and of symmetry E, has 956 km/mol for each formula unit. All the infrared modes together have 3553, or 26.14 km/mol for each Å³. The strongest has 27% of the whole spectrum's strength."]}], "notes_on_the_results": {"notes": ["The Born charges, as means over directions and each element's atoms, are 1.11 for Li, 2.38 for Ca, 4.42 for Hf and −1.13 for F. A line's dipole needn't follow from the mean Born charges, since their principal values run from −1.70 to −0.72 for F."]}, "run_times": {"this_property": ["Our DFT code, r²SCAN DFPT Γ-point phonons, permittivity and Born charges with their ground state (12 atoms, 75 k-points, further k-points of its own for the field's response): 18 s on 16 vCPUs (AMD EPYC)."]}}